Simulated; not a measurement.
{"material": "amorphous Nb₂Sr₂O₇ on 4H-SiC", "family": "amorphous insulators on GaN and silicon carbide", "design": {"channel": "4H-SiC", "host": "Sr", "guest": "Nb", "share": 0.5, "nitrogen": 0}, "what": "one periodic stack of amorphous Nb₂Sr₂O₇ and 4H-SiC(0001), with two interfaces", "formula": "Nb16Sr16C120H24O68Si120", "method": "Quenched from the melt with the learned potential PET-MAD, and partly relaxed in r²SCAN with the channel's inner planes held. The barriers use this stack's line-up, HSE06 edges for the channel, and dielectric-dependent PBE0 edges for the vibrating glass. The channel is two mirrored halves, whose backs are capped with hydrogen and face each other across a gap.", "check_against_measurements": {"summary": "Barriers for holes were compared with 18 photoemission values from three groups, mostly of simple oxides on GaN. A change of insulator within one group's values was 0.63 eV off, against 1.03 eV for predicting no change, but among the metal oxides alone it was hardly better than predicting no change. Barriers for electrons failed the same check (1.6 eV off, no better than no change), and oxynitrides, the interface's own dipole and the other properties are unchecked.", "properties": {"barrier for holes": {"bar": "missed, with an error in a change of 0.63 eV, where 0.5 was allowed and predicting no change gives 1.03", "least_change_taken_as_resolved": "0.65 eV"}}, "failed": {"barrier for electrons": "an error in a change of 1.63 eV, against a bar of 0.50 and 1.60 for predicting no change"}}, "known_limit": "Against 12 measured cases on GaN and SiC, ten of this method's conduction edges were within about 0.8 eV, as often high as low. MgO's was about 3 eV too low, and that of an oxide of Al and Ti 1.5 eV too high. So a change in the barrier for electrons between insulators was no better than predicting none.", "caveats": ["By our own rule, a cell is partly crystallised if its cations' strongest Bragg peak is over half a perfect crystal's. Glassy ones have 0.15 to 0.4 of it, and some lie between.", "The hybrid's gaps of these glasses can miss those of real films by about 2 eV either way. Silica's is 9.9 eV against a measured 8.9 (Afanas'ev and Stesmans, 2000), and MgO's barriers on GaN are 2.3 eV for holes and 0.1 for electrons, against a measured 1.2 and 2.8 (Supardan and colleagues, 2019)."], "quench_ps": 13.8, "partly_crystallised": false, "strongest_bragg_peak_of_the_cations": 0.231, "barriers_ev": {"electrons": 0.054, "holes": 2.713}, "r2scan_gap_at_one_k_point_ev": 1.739, "largest_force_left_ev_angstrom": 0.089, "structure_from_learned_potential": {"lattice_angstrom": [[9.228, 5.328, 0.0], [-9.228, 5.328, 0.0], [0.0, 0.0, 47.82]], "sites_fractional": [["Si", 0.9988, 0.5003, 0.5719], ["Si", 0.1676, 0.8317, 0.572], ["Si", 0.0042, 0.0028, 0.5729], ["Si", 0.1692, 0.3391, 0.572], ["Si", 0.3351, 0.6648, 0.5702], ["Si", 0.3346, 0.1676, 0.5725], ["Si", 0.4997, 0.5016, 0.5746], ["Si", 0.6691, 0.8365, 0.5734], ["Si", 0.4934, 0.9933, 0.5745], ["Si", 0.6652, 0.3344, 0.5772], ["Si", 0.8314, 0.6718, 0.5731], ["Si", 0.8428, 0.1749, 0.5744], ["C", 0.1668, 0.6667, 0.5591], ["C", 0.3328, 0.9998, 0.5597], ["C", 0.1683, 0.1697, 0.5602], ["C", 0.335, 0.4999, 0.5587], ["C", 0.5024, 0.8346, 0.5596], ["C", 0.5011, 0.3337, 0.5609], ["C", 0.6659, 0.6696, 0.5599], ["C", 0.8373, 0.0041, 0.5609], ["C", 0.6665, 0.1654, 0.5629], ["C", 0.831, 0.5019, 0.5611], ["C", 0.002, 0.8352, 0.5598], ["C", 0.002, 0.3365, 0.5587], ["Si", 0.1662, 0.6665, 0.5199], ["Si", 0.3337, 0.0002, 0.5204], ["Si", 0.167, 0.1673, 0.5204], ["Si", 0.3338, 0.4996, 0.52], ["Si", 0.5011, 0.834, 0.5203], ["Si", 0.5008, 0.3335, 0.5213], ["Si", 0.6661, 0.6669, 0.5207], ["Si", 0.8339, 0.0008, 0.5209], ["Si", 0.6664, 0.1666, 0.5219], ["Si", 0.8319, 0.4998, 0.5211], ["Si", 0.0001, 0.8335, 0.5204], ["Si", 1.0, 0.3336, 0.52], ["C", 0.1667, 0.5, 0.5074], ["C", 0.3333, 0.8333, 0.5074], ["C", 0.1667, 1.0, 0.5074], ["C", 0.3333, 0.3333, 0.5074], ["C", 0.5, 0.6667, 0.5074], ["C", 0.5, 0.1667, 0.5074], ["C", 0.6667, 0.5, 0.5074], ["C", 0.8333, 0.8333, 0.5074], ["C", 0.6667, 1.0, 0.5074], ["C", 0.8333, 0.3333, 0.5074], ["C", 0.0, 0.6667, 0.5074], ["C", 0.0, 0.1667, 0.5074], ["Si", 0.1667, 0.5, 0.4678], ["Si", 0.3333, 0.8333, 0.4678], ["Si", 0.1667, 1.0, 0.4678], ["Si", 0.3333, 0.3333, 0.4678], ["Si", 0.5, 0.6667, 0.4678], ["Si", 0.5, 0.1667, 0.4678], ["Si", 0.6667, 0.5, 0.4678], ["Si", 0.8333, 0.8333, 0.4678], ["Si", 0.6667, 1.0, 0.4678], ["Si", 0.8333, 0.3333, 0.4678], ["Si", 0.0, 0.6667, 0.4678], ["Si", 0.0, 0.1667, 0.4678], ["C", 0.1667, 0.6667, 0.4546], ["C", 0.3333, 0.0, 0.4546], ["C", 0.1667, 0.1667, 0.4546], ["C", 0.3333, 0.5, 0.4546], ["C", 0.5, 0.8333, 0.4546], ["C", 0.5, 0.3333, 0.4546], ["C", 0.6667, 0.6667, 0.4546], ["C", 0.8333, 0.0, 0.4546], ["C", 0.6667, 0.1667, 0.4546], ["C", 0.8333, 0.5, 0.4546], ["C", 0.0, 0.8333, 0.4546], ["C", 0.0, 0.3333, 0.4546], ["Si", 0.1667, 0.6667, 0.4151], ["Si", 0.3333, 0.0, 0.4151], ["Si", 0.1667, 0.1667, 0.4151], ["Si", 0.3333, 0.5, 0.4151], ["Si", 0.5, 0.8333, 0.4151], ["Si", 0.5, 0.3333, 0.4151], ["Si", 0.6667, 0.6667, 0.4151], ["Si", 0.8333, 0.0, 0.4151], ["Si", 0.6667, 0.1667, 0.4151], ["Si", 0.8333, 0.5, 0.4151], ["Si", 0.0, 0.8333, 0.4151], ["Si", 0.0, 0.3333, 0.4151], ["C", 1.0, 0.5, 0.4021], ["C", 0.1667, 0.8333, 0.4021], ["C", 0.0, 0.0, 0.4021], ["C", 0.1667, 0.3333, 0.4021], ["C", 0.3333, 0.6667, 0.4021], ["C", 0.3333, 0.1667, 0.4021], ["C", 0.5, 0.5, 0.4021], ["C", 0.6667, 0.8333, 0.4021], ["C", 0.5, 1.0, 0.4021], ["C", 0.6667, 0.3333, 0.4021], ["C", 0.8333, 0.6667, 0.4021], ["C", 0.8333, 0.1667, 0.4021], ["Si", 1.0, 0.5, 0.3625], ["Si", 0.1667, 0.8333, 0.3625], ["Si", 0.0, 0.0, 0.3625], ["Si", 0.1667, 0.3333, 0.3625], ["Si", 0.3333, 0.6667, 0.3625], ["Si", 0.3333, 0.1667, 0.3625], ["Si", 0.5, 0.5, 0.3625], ["Si", 0.6667, 0.8333, 0.3625], ["Si", 0.5, 1.0, 0.3625], ["Si", 0.6667, 0.3333, 0.3625], ["Si", 0.8333, 0.6667, 0.3625], ["Si", 0.8333, 0.1667, 0.3625], ["C", 0.1667, 0.6667, 0.3493], ["C", 0.3333, 0.0, 0.3493], ["C", 0.1667, 0.1667, 0.3493], ["C", 0.3333, 0.5, 0.3493], ["C", 0.5, 0.8333, 0.3493], ["C", 0.5, 0.3333, 0.3493], ["C", 0.6667, 0.6667, 0.3493], ["C", 0.8333, 0.0, 0.3493], ["C", 0.6667, 0.1667, 0.3493], ["C", 0.8333, 0.5, 0.3493], ["C", 0.0, 0.8333, 0.3493], ["C", 0.0, 0.3333, 0.3493], ["H", 0.1667, 0.6667, 0.3269], ["H", 0.3333, 0.0, 0.3269], ["H", 0.1667, 0.1667, 0.3269], ["H", 0.3333, 0.5, 0.3269], ["H", 0.5, 0.8333, 0.3269], ["H", 0.5, 0.3333, 0.3269], ["H", 0.6667, 0.6667, 0.3269], ["H", 0.8333, 0.0, 0.3269], ["H", 0.6667, 0.1667, 0.3269], ["H", 0.8333, 0.5, 0.3269], ["H", 0.0, 0.8333, 0.3269], ["H", 0.0, 0.3333, 0.3269], ["Si", 0.9972, 0.5016, 0.9992], ["Si", 0.1639, 0.8401, 0.9974], ["Si", 0.9964, 0.0011, 0.9976], ["Si", 0.1657, 0.3311, 0.9984], ["Si", 0.3327, 0.6755, 0.9984], ["Si", 0.337, 0.172, 0.9992], ["Si", 0.4998, 0.5049, 0.0001], ["Si", 0.66, 0.8384, 0.9989], ["Si", 0.4964, 0.0013, 0.0002], ["Si", 0.6673, 0.3384, 0.9996], ["Si", 0.834, 0.6698, 0.998], ["Si", 0.8315, 0.1673, 0.0099], ["C", 0.1645, 0.6704, 0.0118], ["C", 0.3325, 0.0036, 0.0128], ["C", 0.166, 0.1667, 0.0123], ["C", 0.3309, 0.5036, 0.0115], ["C", 0.497, 0.8365, 0.0138], ["C", 0.5018, 0.3388, 0.0133], ["C", 0.666, 0.6722, 0.0119], ["C", 0.8305, 0.9994, 0.0135], ["C", 0.6645, 0.1699, 0.0132], ["C", 0.8319, 0.502, 0.013], ["C", 0.9975, 0.8366, 0.0125], ["C", 0.0005, 0.3348, 0.0135], ["Si", 0.1664, 0.6681, 0.0517], ["Si", 0.3321, 0.9998, 0.0521], ["Si", 0.1669, 0.1661, 0.0518], ["Si", 0.3331, 0.5007, 0.0518], ["Si", 0.4986, 0.833, 0.0526], ["Si", 0.5004, 0.3348, 0.0525], ["Si", 0.6666, 0.6676, 0.0519], ["Si", 0.8332, 0.9984, 0.0534], ["Si", 0.6652, 0.1673, 0.0536], ["Si", 0.8332, 0.5013, 0.0522], ["Si", 0.0001, 0.834, 0.0517], ["Si", 0.0015, 0.3347, 0.0534], ["C", 0.1667, 0.5, 0.0657], ["C", 0.3333, 0.8333, 0.0657], ["C", 0.1667, 1.0, 0.0657], ["C", 0.3333, 0.3333, 0.0657], ["C", 0.5, 0.6667, 0.0657], ["C", 0.5, 0.1667, 0.0657], ["C", 0.6667, 0.5, 0.0657], ["C", 0.8333, 0.8333, 0.0657], ["C", 0.6667, 1.0, 0.0657], ["C", 0.8333, 0.3333, 0.0657], ["C", 0.0, 0.6667, 0.0657], ["C", 0.0, 0.1667, 0.0657], ["Si", 0.1667, 0.5, 0.1053], ["Si", 0.3333, 0.8333, 0.1053], ["Si", 0.1667, 1.0, 0.1053], ["Si", 0.3333, 0.3333, 0.1053], ["Si", 0.5, 0.6667, 0.1053], ["Si", 0.5, 0.1667, 0.1053], ["Si", 0.6667, 0.5, 0.1053], ["Si", 0.8333, 0.8333, 0.1053], ["Si", 0.6667, 1.0, 0.1053], ["Si", 0.8333, 0.3333, 0.1053], ["Si", 0.0, 0.6667, 0.1053], ["Si", 0.0, 0.1667, 0.1053], ["C", 0.1667, 0.6667, 0.1185], ["C", 0.3333, 0.0, 0.1185], ["C", 0.1667, 0.1667, 0.1185], ["C", 0.3333, 0.5, 0.1185], ["C", 0.5, 0.8333, 0.1185], ["C", 0.5, 0.3333, 0.1185], ["C", 0.6667, 0.6667, 0.1185], ["C", 0.8333, 0.0, 0.1185], ["C", 0.6667, 0.1667, 0.1185], ["C", 0.8333, 0.5, 0.1185], ["C", 0.0, 0.8333, 0.1185], ["C", 0.0, 0.3333, 0.1185], ["Si", 0.1667, 0.6667, 0.158], ["Si", 0.3333, 0.0, 0.158], ["Si", 0.1667, 0.1667, 0.158], ["Si", 0.3333, 0.5, 0.158], ["Si", 0.5, 0.8333, 0.158], ["Si", 0.5, 0.3333, 0.158], ["Si", 0.6667, 0.6667, 0.158], ["Si", 0.8333, 0.0, 0.158], ["Si", 0.6667, 0.1667, 0.158], ["Si", 0.8333, 0.5, 0.158], ["Si", 0.0, 0.8333, 0.158], ["Si", 0.0, 0.3333, 0.158], ["C", 1.0, 0.5, 0.171], ["C", 0.1667, 0.8333, 0.171], ["C", 0.0, 0.0, 0.171], ["C", 0.1667, 0.3333, 0.171], ["C", 0.3333, 0.6667, 0.171], ["C", 0.3333, 0.1667, 0.171], ["C", 0.5, 0.5, 0.171], ["C", 0.6667, 0.8333, 0.171], ["C", 0.5, 1.0, 0.171], ["C", 0.6667, 0.3333, 0.171], ["C", 0.8333, 0.6667, 0.171], ["C", 0.8333, 0.1667, 0.171], ["Si", 1.0, 0.5, 0.2106], ["Si", 0.1667, 0.8333, 0.2106], ["Si", 0.0, 0.0, 0.2106], ["Si", 0.1667, 0.3333, 0.2106], ["Si", 0.3333, 0.6667, 0.2106], ["Si", 0.3333, 0.1667, 0.2106], ["Si", 0.5, 0.5, 0.2106], ["Si", 0.6667, 0.8333, 0.2106], ["Si", 0.5, 1.0, 0.2106], ["Si", 0.6667, 0.3333, 0.2106], ["Si", 0.8333, 0.6667, 0.2106], ["Si", 0.8333, 0.1667, 0.2106], ["C", 0.1667, 0.6667, 0.2238], ["C", 0.3333, 0.0, 0.2238], ["C", 0.1667, 0.1667, 0.2238], ["C", 0.3333, 0.5, 0.2238], ["C", 0.5, 0.8333, 0.2238], ["C", 0.5, 0.3333, 0.2238], ["C", 0.6667, 0.6667, 0.2238], ["C", 0.8333, 0.0, 0.2238], ["C", 0.6667, 0.1667, 0.2238], ["C", 0.8333, 0.5, 0.2238], ["C", 0.0, 0.8333, 0.2238], ["C", 0.0, 0.3333, 0.2238], ["H", 0.1667, 0.6667, 0.2462], ["H", 0.3333, 0.0, 0.2462], ["H", 0.1667, 0.1667, 0.2462], ["H", 0.3333, 0.5, 0.2462], ["H", 0.5, 0.8333, 0.2462], ["H", 0.5, 0.3333, 0.2462], ["H", 0.6667, 0.6667, 0.2462], ["H", 0.8333, 0.0, 0.2462], ["H", 0.6667, 0.1667, 0.2462], ["H", 0.8333, 0.5, 0.2462], ["H", 0.0, 0.8333, 0.2462], ["H", 0.0, 0.3333, 0.2462], ["O", 0.0167, 0.998, 0.6079], ["O", 0.1064, 0.2347, 0.7843], ["O", 0.3347, 0.666, 0.6041], ["Sr", 0.1704, 0.101, 0.75], ["Sr", 0.7535, 0.7723, 0.9312], ["O", 0.2787, 0.4983, 0.8786], ["O", 0.588, 0.0998, 0.6876], ["O", 0.9636, 0.7955, 0.8339], ["O", 0.9874, 0.4799, 0.9662], ["O", 0.0368, 0.8475, 0.776], ["O", 0.7175, 0.6808, 0.7563], ["O", 0.657, 0.3276, 0.965], ["O", 0.358, 0.1916, 0.9656], ["Nb", 0.6604, 0.9538, 0.8222], ["O", 0.857, 0.1635, 0.7052], ["O", 0.9759, 0.0039, 0.9643], ["O", 0.2371, 0.871, 0.6591], ["O", 0.1373, 0.274, 0.7167], ["Sr", 0.3925, 0.7691, 0.871], ["Sr", 0.4648, 0.3593, 0.6452], ["O", 0.8774, 0.3264, 0.6585], ["Sr", 0.8635, 0.5491, 0.642], ["O", 0.6809, 0.3969, 0.6769], ["O", 0.8762, 0.2001, 0.6083], ["O", 0.1012, 0.277, 0.66], ["Nb", 0.4862, 0.8715, 0.9367], ["O", 0.1764, 0.5302, 0.7952], ["O", 0.2231, 0.1031, 0.6622], ["Nb", 0.8747, 0.8361, 0.862], ["O", 0.2414, 0.9339, 0.7179], ["O", 0.7279, 0.8264, 0.8057], ["Nb", 0.327, 0.4496, 0.7203], ["Nb", 0.1806, 0.3751, 0.8114], ["Nb", 0.7855, 0.1027, 0.8835], ["O", 0.4684, 0.8141, 0.8155], ["O", 0.3403, 0.8575, 0.9147], ["O", 0.9649, 0.8478, 0.8962], ["O", 0.447, 0.4681, 0.6917], ["O", 0.1747, 0.8297, 0.6071], ["O", 0.7043, 0.6766, 0.659], ["O", 0.0141, 0.9827, 0.7037], ["Sr", 0.4794, 0.6308, 0.782], ["O", 0.652, 0.8564, 0.9655], ["O", 0.4623, 0.9592, 0.6082], ["Nb", 0.9909, 0.1355, 0.687], ["O", 0.9712, 0.6892, 0.6967], ["O", 0.8307, 0.6958, 0.607], ["Nb", 0.1722, 0.9927, 0.6309], ["O", 0.3737, 0.4403, 0.8201], ["Nb", 0.0807, 0.4458, 0.8742], ["Sr", 0.1667, 0.0513, 0.9324], ["O", 0.8517, 0.2951, 0.8764], ["O", 0.4938, 0.5036, 0.6075], ["O", 0.9401, 0.117, 0.9033], ["Sr", 0.4158, 0.8596, 0.7041], ["O", 0.5043, 0.0063, 0.9665], ["O", 0.1605, 0.8527, 0.9641], ["O", 0.3949, 0.3977, 0.7502], ["O", 0.6615, 0.0407, 0.9158], ["Sr", 0.0181, 0.6555, 0.9329], ["O", 0.1645, 0.5721, 0.6484], ["O", 0.8338, 0.6629, 0.9646], ["O", 0.6584, 0.495, 0.9157], ["O", 0.3801, 0.2978, 0.9149], ["O", 0.7764, 0.3461, 0.7292], ["O", 0.3159, 0.1462, 0.6072], ["Sr", 0.2965, 0.5009, 0.9319], ["O", 0.7224, 0.0987, 0.7973], ["O", 0.0589, 0.3123, 0.8429], ["O", 0.4622, 0.8145, 0.6566], ["Nb", 0.3108, 0.7641, 0.6339], ["O", 0.9997, 0.4943, 0.606], ["Sr", 0.8907, 0.2219, 0.7581], ["Nb", 0.8052, 0.824, 0.636], ["O", 0.6855, 0.8524, 0.6081], ["O", 0.3669, 0.6359, 0.7305], ["Nb", 0.1046, 0.8746, 0.6902], ["Nb", 0.745, 0.28, 0.6933], ["Sr", 0.7056, 0.5781, 0.7102], ["O", 0.1649, 0.3529, 0.6063], ["O", 0.1512, 0.3222, 0.965], ["Nb", 0.8568, 0.8366, 0.7759], ["O", 0.0604, 0.4587, 0.9126], ["O", 0.6076, 0.0031, 0.8577], ["O", 0.8509, 0.9964, 0.6589], ["O", 0.5002, 0.5015, 0.9646], ["Nb", 0.5313, 0.3714, 0.9415], ["Sr", 0.4847, 0.455, 0.8718], ["Sr", 0.6668, 0.068, 0.6384], ["O", 0.6892, 0.6904, 0.8667], ["Nb", 0.0436, 0.3753, 0.633], ["O", 0.1178, 0.6181, 0.8582], ["Sr", 0.1102, 0.7146, 0.8108], ["Sr", 0.9126, 0.2417, 0.945], ["O", 0.6644, 0.3381, 0.611], ["O", 0.9908, 0.8455, 0.6503], ["O", 0.8347, 0.9938, 0.8523], ["O", 0.5115, 0.7361, 0.9147], ["O", 0.3481, 0.6995, 0.9642], ["O", 0.8962, 0.9956, 0.7558]]}, "structure_after_r2scan": {"lattice_angstrom": [[9.228, 5.328, 0.0], [-9.228, 5.328, 0.0], [0.0, 0.0, 47.82]], "sites_fractional": [["Si", 0.9983, 0.4974, 0.572], ["Si", 0.1672, 0.8291, 0.5717], ["Si", 0.0031, 0.9984, 0.5727], ["Si", 0.1686, 0.336, 0.5719], ["Si", 0.3344, 0.6622, 0.5702], ["Si", 0.3337, 0.1645, 0.5728], ["Si", 0.4992, 0.4993, 0.5744], ["Si", 0.6689, 0.8331, 0.5734], ["Si", 0.4933, 0.9908, 0.5749], ["Si", 0.6642, 0.3321, 0.5772], ["Si", 0.8317, 0.6674, 0.5726], ["Si", 0.8421, 0.1719, 0.5744], ["C", 0.1662, 0.6639, 0.5592], ["C", 0.3331, 0.998, 0.5599], ["C", 0.1676, 0.1667, 0.5604], ["C", 0.3343, 0.4975, 0.5588], ["C", 0.5022, 0.8321, 0.5599], ["C", 0.5, 0.3312, 0.5611], ["C", 0.6661, 0.6668, 0.5599], ["C", 0.8366, 0.0014, 0.561], ["C", 0.6663, 0.1634, 0.5633], ["C", 0.8309, 0.4986, 0.561], ["C", 0.0013, 0.832, 0.5596], ["C", 0.0016, 0.334, 0.5589], ["Si", 0.166, 0.666, 0.5199], ["Si", 0.3339, 0.0, 0.5205], ["Si", 0.1669, 0.1668, 0.5205], ["Si", 0.3336, 0.4992, 0.52], ["Si", 0.5011, 0.8336, 0.5205], ["Si", 0.5003, 0.3328, 0.5213], ["Si", 0.6661, 0.6665, 0.5207], ["Si", 0.8339, 0.0004, 0.5209], ["Si", 0.6662, 0.166, 0.522], ["Si", 0.832, 0.4992, 0.5211], ["Si", 0.0001, 0.833, 0.5202], ["Si", 1.0, 0.3333, 0.52], ["C", 0.1667, 0.5, 0.5074], ["C", 0.3333, 0.8333, 0.5074], ["C", 0.1667, 1.0, 0.5074], ["C", 0.3333, 0.3333, 0.5074], ["C", 0.5, 0.6667, 0.5074], ["C", 0.5, 0.1667, 0.5074], ["C", 0.6667, 0.5, 0.5074], ["C", 0.8333, 0.8333, 0.5074], ["C", 0.6667, 1.0, 0.5074], ["C", 0.8333, 0.3333, 0.5074], ["C", 0.0, 0.6667, 0.5074], ["C", 0.0, 0.1667, 0.5074], ["Si", 0.1667, 0.5, 0.4678], ["Si", 0.3333, 0.8333, 0.4678], ["Si", 0.1667, 1.0, 0.4678], ["Si", 0.3333, 0.3333, 0.4678], ["Si", 0.5, 0.6667, 0.4678], ["Si", 0.5, 0.1667, 0.4678], ["Si", 0.6667, 0.5, 0.4678], ["Si", 0.8333, 0.8333, 0.4678], ["Si", 0.6667, 1.0, 0.4678], ["Si", 0.8333, 0.3333, 0.4678], ["Si", 0.0, 0.6667, 0.4678], ["Si", 0.0, 0.1667, 0.4678], ["C", 0.1667, 0.6667, 0.4546], ["C", 0.3333, 0.0, 0.4546], ["C", 0.1667, 0.1667, 0.4546], ["C", 0.3333, 0.5, 0.4546], ["C", 0.5, 0.8333, 0.4546], ["C", 0.5, 0.3333, 0.4546], ["C", 0.6667, 0.6667, 0.4546], ["C", 0.8333, 0.0, 0.4546], ["C", 0.6667, 0.1667, 0.4546], ["C", 0.8333, 0.5, 0.4546], ["C", 0.0, 0.8333, 0.4546], ["C", 0.0, 0.3333, 0.4546], ["Si", 0.1667, 0.6667, 0.4151], ["Si", 0.3333, 0.0, 0.4151], ["Si", 0.1667, 0.1667, 0.4151], ["Si", 0.3333, 0.5, 0.4151], ["Si", 0.5, 0.8333, 0.4151], ["Si", 0.5, 0.3333, 0.4151], ["Si", 0.6667, 0.6667, 0.4151], ["Si", 0.8333, 0.0, 0.4151], ["Si", 0.6667, 0.1667, 0.4151], ["Si", 0.8333, 0.5, 0.4151], ["Si", 0.0, 0.8333, 0.4151], ["Si", 0.0, 0.3333, 0.4151], ["C", 1.0, 0.5, 0.4021], ["C", 0.1667, 0.8333, 0.4021], ["C", 0.0, 0.0, 0.4021], ["C", 0.1667, 0.3333, 0.4021], ["C", 0.3333, 0.6667, 0.4021], ["C", 0.3333, 0.1667, 0.4021], ["C", 0.5, 0.5, 0.4021], ["C", 0.6667, 0.8333, 0.4021], ["C", 0.5, 1.0, 0.4021], ["C", 0.6667, 0.3333, 0.4021], ["C", 0.8333, 0.6667, 0.4021], ["C", 0.8333, 0.1667, 0.4021], ["Si", 1.0, 0.5, 0.3625], ["Si", 0.1667, 0.8333, 0.3625], ["Si", 0.0, 0.0, 0.3625], ["Si", 0.1667, 0.3333, 0.3625], ["Si", 0.3333, 0.6667, 0.3625], ["Si", 0.3333, 0.1667, 0.3625], ["Si", 0.5, 0.5, 0.3625], ["Si", 0.6667, 0.8333, 0.3625], ["Si", 0.5, 1.0, 0.3625], ["Si", 0.6667, 0.3333, 0.3625], ["Si", 0.8333, 0.6667, 0.3625], ["Si", 0.8333, 0.1667, 0.3625], ["C", 0.1667, 0.6667, 0.3493], ["C", 0.3333, 0.0, 0.3493], ["C", 0.1667, 0.1667, 0.3493], ["C", 0.3333, 0.5, 0.3493], ["C", 0.5, 0.8333, 0.3493], ["C", 0.5, 0.3333, 0.3493], ["C", 0.6667, 0.6667, 0.3493], ["C", 0.8333, 0.0, 0.3493], ["C", 0.6667, 0.1667, 0.3493], ["C", 0.8333, 0.5, 0.3493], ["C", 0.0, 0.8333, 0.3493], ["C", 0.0, 0.3333, 0.3493], ["H", 0.1667, 0.6667, 0.3269], ["H", 0.3333, 0.0, 0.3269], ["H", 0.1667, 0.1667, 0.3269], ["H", 0.3333, 0.5, 0.3269], ["H", 0.5, 0.8333, 0.3269], ["H", 0.5, 0.3333, 0.3269], ["H", 0.6667, 0.6667, 0.3269], ["H", 0.8333, 0.0, 0.3269], ["H", 0.6667, 0.1667, 0.3269], ["H", 0.8333, 0.5, 0.3269], ["H", 0.0, 0.8333, 0.3269], ["H", 0.0, 0.3333, 0.3269], ["Si", 0.9974, 0.4991, 0.9993], ["Si", 0.1645, 0.8381, 0.9976], ["Si", 0.9967, 0.9989, 0.9983], ["Si", 0.1658, 0.3286, 0.9987], ["Si", 0.3334, 0.6726, 0.9987], ["Si", 0.3371, 0.1696, 0.9998], ["Si", 0.5008, 0.5023, 0.0002], ["Si", 0.6612, 0.836, 0.9992], ["Si", 0.497, 0.9988, 0.0003], ["Si", 0.6679, 0.3358, 0.0001], ["Si", 0.8357, 0.6678, 0.9981], ["Si", 0.8318, 0.1656, 0.0098], ["C", 0.165, 0.6684, 0.0117], ["C", 0.3331, 0.0014, 0.0128], ["C", 0.1664, 0.1648, 0.0125], ["C", 0.3318, 0.5014, 0.0114], ["C", 0.4977, 0.8343, 0.0138], ["C", 0.5022, 0.3368, 0.0134], ["C", 0.6672, 0.67, 0.0118], ["C", 0.8309, 0.9982, 0.0136], ["C", 0.6646, 0.1675, 0.0133], ["C", 0.8328, 0.5003, 0.013], ["C", 0.9984, 0.8347, 0.0126], ["C", 0.0009, 0.3331, 0.0135], ["Si", 0.1663, 0.6678, 0.0516], ["Si", 0.3322, 0.9992, 0.0522], ["Si", 0.167, 0.1657, 0.052], ["Si", 0.3332, 0.5002, 0.0518], ["Si", 0.4986, 0.8325, 0.0526], ["Si", 0.5006, 0.3346, 0.0526], ["Si", 0.6667, 0.6671, 0.0518], ["Si", 0.8331, 0.9983, 0.0535], ["Si", 0.6653, 0.1668, 0.0537], ["Si", 0.8333, 0.501, 0.0522], ["Si", 0.0003, 0.8336, 0.0518], ["Si", 0.0012, 0.3341, 0.0535], ["C", 0.1667, 0.5, 0.0657], ["C", 0.3333, 0.8333, 0.0657], ["C", 0.1667, 1.0, 0.0657], ["C", 0.3333, 0.3333, 0.0657], ["C", 0.5, 0.6667, 0.0657], ["C", 0.5, 0.1667, 0.0657], ["C", 0.6667, 0.5, 0.0657], ["C", 0.8333, 0.8333, 0.0657], ["C", 0.6667, 1.0, 0.0657], ["C", 0.8333, 0.3333, 0.0657], ["C", 0.0, 0.6667, 0.0657], ["C", 0.0, 0.1667, 0.0657], ["Si", 0.1667, 0.5, 0.1053], ["Si", 0.3333, 0.8333, 0.1053], ["Si", 0.1667, 1.0, 0.1053], ["Si", 0.3333, 0.3333, 0.1053], ["Si", 0.5, 0.6667, 0.1053], ["Si", 0.5, 0.1667, 0.1053], ["Si", 0.6667, 0.5, 0.1053], ["Si", 0.8333, 0.8333, 0.1053], ["Si", 0.6667, 1.0, 0.1053], ["Si", 0.8333, 0.3333, 0.1053], ["Si", 0.0, 0.6667, 0.1053], ["Si", 0.0, 0.1667, 0.1053], ["C", 0.1667, 0.6667, 0.1185], ["C", 0.3333, 0.0, 0.1185], ["C", 0.1667, 0.1667, 0.1185], ["C", 0.3333, 0.5, 0.1185], ["C", 0.5, 0.8333, 0.1185], ["C", 0.5, 0.3333, 0.1185], ["C", 0.6667, 0.6667, 0.1185], ["C", 0.8333, 0.0, 0.1185], ["C", 0.6667, 0.1667, 0.1185], ["C", 0.8333, 0.5, 0.1185], ["C", 0.0, 0.8333, 0.1185], ["C", 0.0, 0.3333, 0.1185], ["Si", 0.1667, 0.6667, 0.158], ["Si", 0.3333, 0.0, 0.158], ["Si", 0.1667, 0.1667, 0.158], ["Si", 0.3333, 0.5, 0.158], ["Si", 0.5, 0.8333, 0.158], ["Si", 0.5, 0.3333, 0.158], ["Si", 0.6667, 0.6667, 0.158], ["Si", 0.8333, 0.0, 0.158], ["Si", 0.6667, 0.1667, 0.158], ["Si", 0.8333, 0.5, 0.158], ["Si", 0.0, 0.8333, 0.158], ["Si", 0.0, 0.3333, 0.158], ["C", 1.0, 0.5, 0.171], ["C", 0.1667, 0.8333, 0.171], ["C", 0.0, 0.0, 0.171], ["C", 0.1667, 0.3333, 0.171], ["C", 0.3333, 0.6667, 0.171], ["C", 0.3333, 0.1667, 0.171], ["C", 0.5, 0.5, 0.171], ["C", 0.6667, 0.8333, 0.171], ["C", 0.5, 1.0, 0.171], ["C", 0.6667, 0.3333, 0.171], ["C", 0.8333, 0.6667, 0.171], ["C", 0.8333, 0.1667, 0.171], ["Si", 1.0, 0.5, 0.2106], ["Si", 0.1667, 0.8333, 0.2106], ["Si", 0.0, 0.0, 0.2106], ["Si", 0.1667, 0.3333, 0.2106], ["Si", 0.3333, 0.6667, 0.2106], ["Si", 0.3333, 0.1667, 0.2106], ["Si", 0.5, 0.5, 0.2106], ["Si", 0.6667, 0.8333, 0.2106], ["Si", 0.5, 1.0, 0.2106], ["Si", 0.6667, 0.3333, 0.2106], ["Si", 0.8333, 0.6667, 0.2106], ["Si", 0.8333, 0.1667, 0.2106], ["C", 0.1667, 0.6667, 0.2238], ["C", 0.3333, 0.0, 0.2238], ["C", 0.1667, 0.1667, 0.2238], ["C", 0.3333, 0.5, 0.2238], ["C", 0.5, 0.8333, 0.2238], ["C", 0.5, 0.3333, 0.2238], ["C", 0.6667, 0.6667, 0.2238], ["C", 0.8333, 0.0, 0.2238], ["C", 0.6667, 0.1667, 0.2238], ["C", 0.8333, 0.5, 0.2238], ["C", 0.0, 0.8333, 0.2238], ["C", 0.0, 0.3333, 0.2238], ["H", 0.1667, 0.6667, 0.2462], ["H", 0.3333, 0.0, 0.2462], ["H", 0.1667, 0.1667, 0.2462], ["H", 0.3333, 0.5, 0.2462], ["H", 0.5, 0.8333, 0.2462], ["H", 0.5, 0.3333, 0.2462], ["H", 0.6667, 0.6667, 0.2462], ["H", 0.8333, 0.0, 0.2462], ["H", 0.6667, 0.1667, 0.2462], ["H", 0.8333, 0.5, 0.2462], ["H", 0.0, 0.8333, 0.2462], ["H", 0.0, 0.3333, 0.2462], ["O", 0.0147, 0.9871, 0.6078], ["O", 0.127, 0.2089, 0.7836], ["O", 0.3319, 0.6598, 0.6042], ["Sr", 0.1719, 0.0508, 0.7492], ["Sr", 0.7608, 0.7697, 0.9315], ["O", 0.2878, 0.4773, 0.8795], ["O", 0.6043, 0.0661, 0.6909], ["O", 0.9427, 0.7608, 0.8272], ["O", 0.9883, 0.475, 0.9662], ["O", 0.0782, 0.8224, 0.7782], ["O", 0.7543, 0.6303, 0.7676], ["O", 0.6584, 0.3217, 0.9655], ["O", 0.3579, 0.1882, 0.9661], ["Nb", 0.6618, 0.9297, 0.8216], ["O", 0.8893, 0.1557, 0.7046], ["O", 0.9752, 0.9995, 0.9649], ["O", 0.2412, 0.8757, 0.6579], ["O", 0.1654, 0.2437, 0.7174], ["Sr", 0.4095, 0.7484, 0.8723], ["Sr", 0.4701, 0.3619, 0.6448], ["O", 0.8752, 0.3075, 0.6584], ["Sr", 0.8505, 0.5281, 0.6431], ["O", 0.6767, 0.3609, 0.68], ["O", 0.876, 0.1948, 0.6085], ["O", 0.113, 0.287, 0.6613], ["Nb", 0.4907, 0.8639, 0.9376], ["O", 0.2158, 0.5086, 0.7952], ["O", 0.1945, 0.0924, 0.6627], ["Nb", 0.8521, 0.7991, 0.8575], ["O", 0.2342, 0.8938, 0.7165], ["O", 0.7295, 0.8015, 0.8092], ["Nb", 0.3482, 0.4254, 0.7221], ["Nb", 0.1995, 0.3449, 0.8114], ["Nb", 0.7926, 0.0841, 0.884], ["O", 0.465, 0.7977, 0.8154], ["O", 0.3448, 0.8421, 0.9144], ["O", 0.943, 0.8086, 0.8906], ["O", 0.4672, 0.4536, 0.6932], ["O", 0.1724, 0.8253, 0.6068], ["O", 0.6981, 0.6592, 0.6571], ["O", 0.0148, 0.9557, 0.7047], ["Sr", 0.5055, 0.6, 0.7845], ["O", 0.6539, 0.852, 0.9656], ["O", 0.4637, 0.9564, 0.6087], ["Nb", 0.0177, 0.1226, 0.6848], ["O", 0.9595, 0.6557, 0.6963], ["O", 0.8312, 0.6847, 0.6067], ["Nb", 0.1684, 0.9854, 0.6308], ["O", 0.3881, 0.3996, 0.8213], ["Nb", 0.0934, 0.4302, 0.8734], ["Sr", 0.1667, 0.0507, 0.9337], ["O", 0.867, 0.2766, 0.876], ["O", 0.4933, 0.5019, 0.6073], ["O", 0.9417, 0.092, 0.9048], ["Sr", 0.415, 0.8254, 0.7052], ["O", 0.5058, 0.0012, 0.9664], ["O", 0.1624, 0.8503, 0.964], ["O", 0.4441, 0.3937, 0.7504], ["O", 0.6663, 0.0323, 0.9159], ["Sr", 0.0285, 0.6508, 0.933], ["O", 0.1564, 0.5691, 0.6485], ["O", 0.8393, 0.6605, 0.9646], ["O", 0.6565, 0.4831, 0.916], ["O", 0.3803, 0.2838, 0.9155], ["O", 0.7881, 0.3192, 0.7304], ["O", 0.3138, 0.1406, 0.608], ["Sr", 0.3025, 0.4938, 0.9326], ["O", 0.7267, 0.0718, 0.7962], ["O", 0.0759, 0.2935, 0.8428], ["O", 0.4545, 0.7999, 0.6567], ["Nb", 0.3049, 0.7565, 0.6337], ["O", 0.9962, 0.487, 0.6063], ["Sr", 0.9033, 0.1732, 0.7573], ["Nb", 0.8048, 0.8077, 0.6351], ["O", 0.6866, 0.8459, 0.6084], ["O", 0.3738, 0.6064, 0.7324], ["Nb", 0.092, 0.8417, 0.6895], ["Nb", 0.7546, 0.2517, 0.6943], ["Sr", 0.7083, 0.5121, 0.721], ["O", 0.1643, 0.3463, 0.6064], ["O", 0.1509, 0.3173, 0.9652], ["Nb", 0.8916, 0.7936, 0.7854], ["O", 0.0687, 0.4504, 0.9116], ["O", 0.617, 0.9841, 0.8579], ["O", 0.8667, 0.9876, 0.6585], ["O", 0.5023, 0.4962, 0.9647], ["Nb", 0.5314, 0.3624, 0.9423], ["Sr", 0.4837, 0.4205, 0.8717], ["Sr", 0.6684, 0.0471, 0.6387], ["O", 0.6628, 0.6669, 0.8638], ["Nb", 0.0407, 0.3666, 0.6325], ["O", 0.1364, 0.6019, 0.8565], ["Sr", 0.174, 0.7042, 0.8085], ["Sr", 0.9156, 0.2388, 0.9448], ["O", 0.6612, 0.3363, 0.611], ["O", 0.9886, 0.8228, 0.65], ["O", 0.8414, 0.9739, 0.8532], ["O", 0.5192, 0.7276, 0.9164], ["O", 0.3493, 0.6936, 0.9643], ["O", 0.9132, 0.9453, 0.764]]}, "definitions": "The barrier for holes is the channel's valence edge less the insulator's, and that for electrons is the insulator's conduction edge less the channel's. By our own rule, the glass's valence edge passes over one filled level for every 20 anions, which in oxides usually puts it 0.2 to 0.7 eV under the highest, and with nitrogen can put it further. Its conduction edge passes over up to as many empty levels that are spread over fewer than ten atoms.", "run_times": ["r²SCAN and HSE06 on the channel's crystal (8 atoms): 8 s on 16 vCPUs (Intel Xeon).", "melt, quench and vibrations of the glass with PET-MAD, 6 runs (99 atoms): 1,498 to 3,215 s each on 4 vCPUs (AMD EPYC).", "r²SCAN relaxation of the glass in the DFT code, 6 runs (99 atoms): 225 to 737 s each on 16 vCPUs (AMD EPYC, Intel Xeon).", "levels of the glass in the DFT code, once with HSE06 and twice with dielectric-dependent PBE0, 6 runs (99 atoms): 317 to 440 s each on 16 vCPUs (AMD EPYC, Intel Xeon).", "melt and quench of the insulator on the channel with PET-MAD, 10 runs (268 atoms): 671 to 1,529 s each on 16 vCPUs (AMD EPYC, Intel Xeon).", "r²SCAN relaxation of the stack in the DFT code, 10 runs (364 atoms): 271 to 565 s each on 16 vCPUs (AMD EPYC, Intel Xeon)."]}